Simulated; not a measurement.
{"formula": "AgCuCdSiSe4", "space_group": "I-4", "property": "point defect", "of": {"defect": "Mg on Cu's site"}, "method": {"name": "r²SCAN supercell at one k-point, searched from several starting structures in PBEsol, corrected for its size, and set against HSE06's band edges", "program": "VASP 6.6.1, with our DFT code for the band edges and the permittivity, and pydefect 0.10.1 for the correction"}, "notes": ["Charges from +1 to −1 were calculated, in a supercell of 48 atoms whose images lie 10.8 Å apart. There, at one mean-value k-point, away from Γ, VASP relaxed ten defect structures with PBEsol, and then, with r²SCAN, the best at each charge that the defect held. A relaxation stops, often at its first step in the second functional, once it is predicted to gain under 4 meV more in the first or 8 meV in the second, and that gain is counted. One that runs out of steps may have up to 50 meV left. The size correction (after Kumagai and Oba) uses a static permittivity of 10.1 to 11.6 by axis.", "Only the nearest neighbours are listed, so longer bonds may be left out.", "The remaining notes are on the crystal's structure and ground state.", "r²SCAN puts Cu's and Ag's filled d levels too high, so such a compound's gap is typically 0.6 to 1.1 eV too narrow, and can close."], "caution": "Some of these results are doubtful; see the notes after them.", "values": {"host_band_gap_eV": 1.37, "stable_charges": [1, 0], "transition_levels": [{"charges": "+1/0", "above_valence_band_eV": 1.36, "below_conduction_band_eV": 0.01, "kind": "shallow donor"}], "formation_energy_with_fermi_level_at_valence_band_top_eV": {"+1": -0.22, "0": 1.14}, "formation_energy_with_fermi_level_in_mid_gap_eV": 0.47, "growth_for_these_energies": {"favours_the_defect": "most", "chemical_potentials_from_elements_at_0_K_eV": {"Mg": -2.47, "Cu": -0.07}, "in_equilibrium_with": ["the phases into which the crystal would decompose, in its place", "elemental Ag", "solid Ag₈SiSe₆ from Alexandria", "solid Cu₃SiSe₄ from OQMD", "solid SiSe₂ (structure by analogy)", "solid Mg₂SiSe₄ from the Materials Project"]}}, "structure": {"cell": {"a": 5.832, "c": 11.269}, "sites": [["Ag", "2a", 0, 0, 0], ["Cu", "2b", 0, 0, 0.5], ["Cd", "2c", 0, 0.5, 0.25], ["Si", "2d", 0, 0.5, 0.75], ["Se", "8g", 0.2054, 0.2622, 0.6265]], "relaxed_in": "r²SCAN", "starting_structure": "a calculated one from the Open Quantum Materials Database"}, "ground_state": {"method": "r²SCAN", "program": "our DFT code", "energy_above_hull_meV_per_atom": 12, "magnetic_order": "none"}, "notes_on_the_results": {"notes": ["Aligned by the mean electrostatic potential, HSE06's valence-band top lies 0.55 eV below r²SCAN's, and its conduction-band bottom 0.17 eV above r²SCAN's, whose gap is 0.66 eV with the supercell's settings. Unless it is said below, a deep level stays put while those edges move, so its depth changes by that edge's shift.", "The level (+1/0) is shallow: no deeper state of its electron was found by a search that began in PBEsol, and a hydrogen-like model with a calculated band mass of 0.13 free-electron masses binds it by roughly 0.014 eV.", "At a charge of +1, it has 4 Se at 2.54 Å, where Cu had 4 Se at 2.41 Å.", "These energies put the crystal 12 meV per atom above its competing phases of other formulas, which is within the functional's error, so it is taken as level with them, which narrows the chemical potentials' range or fixes them.", "At a charge of −1 the extra electrons spread widely from each of the search's usual starting structures that settled in PBEsol, whose conduction band lies too low. So four distorted starting structures were relaxed again at a k-point where that band lies 0.46 eV higher. The lowest structure that kept those electrons localised gave no such state back at the usual k-point, with its atoms held. A DX centre isn't ruled out.", "With the Fermi level less than 0.22 eV above the valence-band top its energy is below zero, so it would form until it had pushed the Fermi level back."], "on_the_method": {"known_error": "Twenty donors' levels were 0.15 eV from measured ones on average, but the seven deeper than 0.1 eV were 0.4 off and the worst 1.4; formation energies were 0.5 eV off for Schottky and Frenkel pairs, nearly all in halides, and a like calculation of neutral oxygen vacancies was 0.8 eV off."}}, "run_times": {"this_property": ["Our DFT code, r²SCAN single point (8 atoms, 4×4×4 k-mesh): 8 s on 4 vCPUs (AMD EPYC).", "Our DFT code, HSE06 single point with band energies (8 atoms, 75 k-points, bands at 1 k-point): 58 s on 16 vCPUs (AMD EPYC).", "Our DFT code, r²SCAN single point with band energies (8 atoms, 5×5×5 k-mesh, bands at 4 k-points): 15 s on 4 vCPUs (AMD EPYC).", "Our DFT code, r²SCAN DFPT Γ-point phonons, permittivity and Born charges with their ground state (8 atoms, 200 k-points, further k-points of its own for the field's response): 75 s on 16 vCPUs (AMD EPYC).", "pydefect, finite-size charge corrections, 10 runs: 2 to 3 s each on 4 vCPUs (AMD EPYC), summing to 26 s.", "Its runs, timed or not, include those on the perfect crystal, and any on an element, but not those behind its hull of competing phases."]}}